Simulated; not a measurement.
{"formula": "Hf7ZrO16", "space_group": "P-1", "property": "orbital make-up of the electronic states", "method": {"name": "r²SCAN, with Löwdin's projections of the states", "program": "our DFT code", "known_error": "In our tests on 61 crystals, our DFT code and VASP agreed within 0.05 eV on a centre and 1 point on a share nine times in ten, but another choice of orbitals often changes a share by 10 to 60% of itself, and typically moves a centre by 0.1 eV, or by 0.3 for an early metal's d and 0.7 for a metal's p."}, "notes": ["Our DFT code projects the states on free atoms' orbitals, made orthogonal by Löwdin's method, and our own script averages over energy, so counts and shares are approximate.", "A shell's centre is the mean energy of the middle 80% of its filled states, over all its element's atoms, and its marks are the means around their 10% and 90% points. Its count includes its share of the bonds, so a formally empty shell has one too.", "What a shell has below the lowest energy that is counted, as in the 2s bands of N, O and F, is left out, so its count can be short.", "Energies are from the valence-band top, and states are counted down to −12 eV. A shell may have gaps between its marks, so its centre is a mean and needn't be a level. Weight in a distant band can pull a mark far out, and the centre too.", "The shares of the highest filled and the lowest empty state are means over any states that are degenerate with them. Those within 0.3 eV can differ, since a flatter band nearby can outweigh that state.", "The rest of the states lies in shells that aren't named, such as most elements' outer s, or in no orbital, as between the atoms. Most metals' empty p shells aren't projected on, so their neighbours' counts and shares take in part of that weight.", "These states are calculated without spin–orbit coupling, which would split Hf 5d.", "The remaining notes are on the crystal's structure and ground state.", "The gap in r²SCAN is typically 20 to 30% too narrow, by our tests."], "structure": {"cell": {"a": 8.501, "b": 8.502, "c": 9.49, "alpha": 110.88, "beta": 108.04, "gamma": 104.81}, "sites": [["Hf", "2i", 0.1248, 0.1172, 0.284], ["Hf", "2i", 0.1249, 0.6171, 0.784], ["Hf", "2i", 0.1667, 0.4087, 0.0337], ["Hf", "2i", 0.166, 0.9085, 0.5341], ["Hf", "2i", 0.3331, 0.091, 0.9659], ["Hf", "2i", 0.3327, 0.59, 0.4655], ["Hf", "2i", 0.375, 0.3833, 0.7161], ["Zr", "2i", 0.3758, 0.8832, 0.2169], ["O", "2i", 0.0886, 0.1317, 0.887], ["O", "2i", 0.0887, 0.6315, 0.387], ["O", "2i", 0.1094, 0.6458, 0.0139], ["O", "2i", 0.1103, 0.1475, 0.5154], ["O", "2i", 0.1317, 0.345, 0.2349], ["O", "2i", 0.1318, 0.8452, 0.7348], ["O", "2i", 0.2442, 0.9525, 0.3635], ["O", "2i", 0.2447, 0.4518, 0.8629], ["O", "2i", 0.2551, 0.0494, 0.1371], ["O", "2i", 0.2552, 0.5479, 0.637], ["O", "2i", 0.3667, 0.1546, 0.7648], ["O", "2i", 0.3678, 0.6529, 0.2649], ["O", "2i", 0.3896, 0.3528, 0.4847], ["O", "2i", 0.3895, 0.8528, 0.9837], ["O", "2i", 0.4098, 0.8668, 0.612], ["O", "2i", 0.4113, 0.368, 0.1122]], "relaxed_in": "r²SCAN", "starting_structure": "an ordered model of a disordered alloy, made by putting other elements into a structure from the Materials Project or the Crystallography Open Database and relaxing it with the learned potential PET-OMat"}, "values": {"filled_shells": {"Hf 5d": {"electrons_per_atom": 1.7, "centre_eV": -3.41, "lower_mark_eV": -4.8, "upper_mark_eV": -1.4}, "Zr 4d": {"electrons_per_atom": 1.7, "centre_eV": -3.36, "lower_mark_eV": -4.8, "upper_mark_eV": -1.4}, "O 2p": {"electrons_per_atom": 4.9, "centre_eV": -2.4, "lower_mark_eV": -4.5, "upper_mark_eV": -0.7}}, "shares_within_0.3_eV_of_the_valence_band_top_percent": {"O 2p": 97, "Hf 5d": 1, "the rest": 2}, "shares_within_0.3_eV_of_the_conduction_band_bottom_percent": {"Hf 5d": 55, "Zr 4d": 30, "O 2p": 11, "the rest": 4}, "shares_of_the_highest_filled_state_percent": {"O 2p": 99, "the rest": 1}, "shares_of_the_lowest_empty_state_percent": {"Hf 5d": 62, "Zr 4d": 23, "O 2p": 10, "the rest": 4}}, "ground_state": {"method": "r²SCAN", "program": "our DFT code", "energy_above_hull_meV_per_atom": 0, "magnetic_order": "none"}, "run_times": {"this_property": ["Our DFT code, r²SCAN single point with density of states (48 atoms, 4×4×4 k-mesh, 448-point k-mesh for the density of states): 7.3 min on 16 vCPUs (AMD EPYC)."]}}